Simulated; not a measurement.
{"formula": "CoMn5O12", "space_group": "C2/m", "property": "phonon spectrum", "method": {"name": "harmonic phonons by finite displacements in r²SCAN+U+rVV10", "program": "The DFT code for the forces and phonopy 4.13 for the interpolation, with our own scripts for the force constants and sums", "known_error": "In our tests of r²SCAN on magnetic insulators, mostly with a U, the highest optical frequency at Γ, without any longitudinal shift, was typically 1% from the measured one and at worst 35% (17 crystals), and the entropy, which lacks the spins' part, up to 22% too low (4)."}, "notes": ["The force constants are from frozen waves at 6 distinct wavevectors, on a superlattice that is at least 9 Å across.", "The LO–TO splitting is from Born charges and ε∞ found by perturbation theory with PBEsol+U, on the crystal as relaxed in PBEsol+U, with a U of 3.32 eV on Co and 3.9 eV on Mn, so the longitudinal modes and the highest frequency are less sure than the rest.", "The optical frequencies at Γ are without the shift of the longitudinal modes.", "The sums over the modes are given whether or not the crystal survives to each temperature, and leave out anharmonicity, thermal expansion and the spins' part.", "An instability between the calculated wavevectors could be missed, as could a weak one to a uniform strain.", "The Debye temperature is that of a Debye spectrum with the same mean frequency, and can lie far from the usual one, which rests on the sound waves.", "The dispersion's lines are in the reciprocal axes of the conventional cell, and run from Γ up to the wave that doubles the primitive cell. A point with * is interpolated, which is least sure for the lowest branches, and can make a real mode imaginary. At ζ = 0 the longitudinal modes have their shift for that direction. On a superlattice under 10 Å across, a low mode with * can be off by half or more, as one was in our test of HfVGe.", "Wavevectors q are in the reciprocal axes of the conventional cell. After ≡ comes the shortest equivalent one.", "The remaining notes are on the crystal's structure and ground state.", "In our tests on oxides, the gap in r²SCAN with a U missed measured ones by 0.5 eV on average, and was about as often too wide as too narrow.", "r²SCAN+U+rVV10 can choose the wrong magnetic order, or give one to a crystal that really has none."], "caution": "Some of these results are doubtful; see the notes after them.", "values": {"has_imaginary_modes": false, "highest_frequency_cm-1": 696, "optical_frequencies_at_gamma_cm-1": [39, 39, 78, 212, 213, 213, 220, 385, 385, 389, 389, 410, 410, 410, 410, 447, 451, 453, 455, 458, 473, 474, 474, 482, 483, 484, 485, 489, 490, 519, 519, 526, 526, 537, 537, 566, 576, 576, 580, 581, 592, 592, 592, 592, 596, 606, 608, 620, 621, 621, 649], "highest_longitudinal_frequency_at_gamma_cm-1": 696, "frequencies_at_zone_boundary_cm-1": {"q = (0, 0, 1/2)": [28, 28, 28, 28, 54, 55, 212, 213, 213, 220, 385, 385, 389, 389, 410, 410, 410, 410, 447, 451, 453, 455, 458, 473, 474, 474, 482, 483, 484, 485, 490, 490, 519, 519, 527, 527, 537, 537, 567, 576, 576, 580, 581, 592, 592, 592, 592, 596, 604, 620, 621, 621, 630, 656], "q = (1, 0, 0) ≡ (0, 1, 0)": [124, 124, 125, 128, 205, 205, 212, 224, 224, 228, 283, 283, 297, 302, 319, 320, 412, 422, 444, 451, 461, 463, 472, 473, 482, 486, 490, 501, 510, 512, 522, 522, 531, 535, 536, 540, 543, 548, 560, 563, 572, 582, 587, 589, 594, 599, 614, 616, 628, 631, 646, 655, 675, 676], "q = (1/2, 1/2, 0)": [124, 124, 125, 128, 205, 208, 209, 224, 224, 228, 283, 283, 297, 302, 320, 320, 412, 422, 444, 453, 462, 462, 470, 473, 482, 488, 488, 501, 510, 512, 522, 522, 531, 535, 535, 542, 543, 548, 560, 564, 572, 580, 585, 590, 596, 599, 612, 617, 629, 630, 647, 656, 674, 674], "q = (1, 0, 1/2) ≡ (0, 1, 1/2)": [124, 124, 125, 128, 205, 208, 209, 224, 224, 228, 283, 283, 297, 302, 319, 320, 412, 422, 444, 453, 461, 462, 470, 472, 482, 488, 488, 501, 510, 512, 522, 522, 530, 535, 536, 542, 543, 548, 563, 567, 569, 572, 581, 593, 599, 599, 613, 617, 629, 630, 653, 662, 669, 670], "q = (1/2, 1/2, 1/2)": [124, 124, 125, 128, 205, 205, 212, 224, 224, 228, 283, 283, 297, 302, 319, 320, 412, 422, 444, 451, 462, 462, 472, 473, 482, 486, 490, 501, 510, 512, 522, 522, 530, 535, 536, 540, 543, 548, 562, 565, 570, 575, 582, 592, 598, 599, 614, 616, 628, 631, 651, 659, 671, 672]}, "dispersion_cm-1": {"(ζ, 0, 0)": {"ζ = 0": [0, 0, 0, 40, 40, 78, 212, 213, 213, 220, 385, 388, 389, 389, 410, 410, 410, 410, 447, 451, 453, 455, 458, 473, 474, 482, 483, 484, 485, 489, 489, 502, 519, 526, 526, 537, 537, 566, 576, 576, 580, 581, 592, 592, 592, 592, 596, 606, 608, 620, 621, 621, 649, 695], "ζ = 1/2*": [103, 114, 170, 173, 176, 179, 183, 190, 260, 263, 269, 270, 272, 284, 364, 373, 388, 389, 453, 459, 463, 465, 477, 481, 487, 487, 497, 498, 520, 521, 521, 522, 525, 531, 532, 535, 539, 544, 548, 550, 555, 575, 582, 592, 598, 601, 605, 606, 634, 644, 658, 661, 663, 687], "ζ = 1": [124, 124, 125, 128, 205, 205, 212, 224, 224, 228, 283, 283, 297, 302, 319, 320, 412, 422, 444, 451, 461, 463, 472, 473, 482, 486, 490, 501, 510, 512, 522, 522, 531, 535, 536, 540, 543, 548, 560, 563, 572, 582, 587, 589, 594, 599, 614, 616, 628, 631, 646, 655, 675, 676]}, "(0, ζ, 0)": {"ζ = 0": [0, 0, 0, 40, 40, 78, 212, 213, 213, 220, 385, 388, 389, 389, 410, 410, 410, 410, 447, 451, 453, 455, 458, 473, 474, 482, 483, 484, 485, 488, 490, 502, 519, 526, 526, 537, 537, 566, 576, 576, 580, 581, 592, 592, 592, 592, 596, 606, 608, 620, 621, 621, 649, 696], "ζ = 1/2*": [51, 83, 109, 121, 162, 176, 186, 194, 208, 213, 319, 326, 327, 335, 383, 404, 408, 417, 436, 437, 449, 452, 472, 474, 480, 485, 490, 505, 509, 521, 527, 531, 531, 537, 538, 542, 544, 545, 557, 569, 573, 585, 590, 593, 601, 602, 609, 615, 625, 627, 628, 632, 640, 693], "ζ = 1": [124, 124, 125, 128, 205, 205, 212, 224, 224, 228, 283, 283, 297, 302, 319, 320, 412, 422, 444, 451, 461, 463, 472, 473, 482, 486, 490, 501, 510, 512, 522, 522, 531, 535, 536, 540, 543, 548, 560, 563, 572, 582, 587, 589, 594, 599, 614, 616, 628, 631, 646, 655, 675, 676]}, "(0, 0, ζ)": {"ζ = 0": [0, 0, 0, 39, 39, 78, 212, 213, 213, 220, 385, 385, 389, 389, 410, 410, 410, 410, 447, 451, 453, 455, 458, 473, 474, 474, 482, 483, 484, 485, 489, 490, 519, 519, 526, 526, 537, 537, 566, 576, 576, 580, 581, 592, 592, 592, 592, 596, 606, 620, 621, 621, 624, 653], "ζ = 1/4*": [15, 15, 30, 37, 37, 72, 212, 213, 213, 220, 385, 385, 389, 389, 410, 410, 410, 410, 447, 452, 452, 457, 457, 473, 474, 474, 482, 482, 484, 486, 489, 490, 519, 519, 527, 527, 537, 537, 567, 576, 576, 581, 581, 592, 592, 592, 592, 596, 605, 620, 621, 621, 627, 654], "ζ = 1/2": [28, 28, 28, 28, 54, 55, 212, 213, 213, 220, 385, 385, 389, 389, 410, 410, 410, 410, 447, 451, 453, 455, 458, 473, 474, 474, 482, 483, 484, 485, 490, 490, 519, 519, 527, 527, 537, 537, 567, 576, 576, 580, 581, 592, 592, 592, 592, 596, 604, 620, 621, 621, 630, 656]}}, "density_of_states": {"bin_width_cm-1": 40, "percent_of_modes": [0, 2, 3, 3, 5, 5, 3, 4, 3, 4, 4, 11, 11, 17, 10, 10, 6, 1]}, "mean_frequency_cm-1": 448, "mean_frequency_by_element_cm-1": {"Co": 341, "Mn": 338, "O": 503}, "debye_temperature_of_the_mean_frequency_K": 859, "widest_gap_cm-1": 11, "branch_groups": [{"branches": 18, "range_cm-1": [0, 422], "kinetic_energy_percent": {"Mn": 59, "O": 29, "Co": 11}}, {"branches": 36, "range_cm-1": [433, 696], "kinetic_energy_percent": {"O": 85, "Mn": 12}}], "zero_point_energy_meV_per_atom": 83.3, "vibrational_free_energy_meV_per_atom": {"50 K": 83, "100 K": 83, "200 K": 78, "298 K": 67, "600 K": 3, "1000 K": -136}, "vibrational_entropy_J_per_K_mol_atoms": {"50 K": 0.6, "100 K": 2.2, "200 K": 7.4, "298 K": 13.1, "600 K": 27.2, "1000 K": 39.1}, "isochoric_heat_capacity_J_per_K_mol_atoms": {"50 K": 1.2, "100 K": 4.1, "200 K": 11.6, "298 K": 16.9, "600 K": 22.4, "1000 K": 24.0}, "isochoric_specific_heat_at_298_K_J_per_g_K": 0.578, "mean_on_site_force_constant_N_per_m": {"Co": 509, "Mn": 463, "O": 254}, "rms_displacement_along_one_axis_at_298_K_Å": {"Co": 0.066, "Mn": 0.067, "O": 0.075}, "rms_displacement_along_one_axis_at_0_K_Å": {"Co": 0.035, "Mn": 0.036, "O": 0.05}, "rms_displacement_by_axis_at_298_K_Å": {"Co": {"a": 0.053, "b": 0.053, "c": 0.085}, "Mn": {"a": 0.053, "b": 0.053, "c": 0.087}, "O": {"a": 0.068, "b": 0.068, "c": 0.087}}}, "structure": {"cell": {"a": 4.944, "b": 8.564, "c": 8.955, "beta": 79.4}, "sites": [["Co", "2a", 0, 0, 0], ["Mn", "2d", 0, 0.5, 0.5], ["Mn", "4g", 0, 0.3333, 0], ["Mn", "4h", 0, 0.1667, 0.5], ["O", "4i", 0.2028, 0, 0.3922], ["O", "4i", 0.3663, 0, 0.8933], ["O", "8j", 0.1298, 0.1654, 0.1067], ["O", "8j", 0.2025, 0.3332, 0.3921]], "relaxed_in": "r²SCAN+U+rVV10 (U = 2.3 eV on Co and 1.7 eV on Mn)", "starting_structure": "a calculated one from the Alexandria database"}, "ground_state": {"method": "r²SCAN+U+rVV10", "program": "dft", "energy_above_hull_meV_per_atom": 97, "magnetic_order": "ferromagnetic"}, "notes_on_the_results": {"notes": ["The zone's boundary is listed only where a wave doubles the cell. The softest mode there has 42% of its kinetic energy on Mn, 36% on O and 22% on Co, and moves the atoms mostly along a.", "The displacements are rough, since they rest on long waves that slide layers, chains or molecules past one another.", "The forces are those of its calculated ferromagnetic order at 0 K."]}, "run_times": {"this_property": ["r²SCAN+U+rVV10 single point, 142 runs (spin-polarised): from 20 s (18 atoms, 192 k-points) to 3.9 min (36 atoms, 96 k-points) on 16 vCPUs, summing to 3.4 h.", "PBEsol+U single point, 4 runs (18 atoms, spin-polarised): from 9 s (30 k-points, light settings) to 18 s (60 k-points) on 4 vCPUs (Intel Xeon), summing to 50 s.", "PBEsol+U search for the lowest filling of the orbitals, 2 runs (18 atoms, spin-polarised, light settings): 10 s (12 k-points) and 56 s (18 k-points) on 4 vCPUs (Intel Xeon).", "PBEsol+U relaxation, 3 runs (18 atoms, spin-polarised): from 8 s (50 k-points, 2 steps) to 23 s (60 k-points, 11 steps) on 16 vCPUs (AMD EPYC), summing to 51 s.", "PBEsol+U single point with band energies, 3 runs (18 atoms, 245 k-points, spin-polarised): from 15 s (bands at 45 k-points) to 23 s (bands at 121 k-points) on 16 vCPUs (AMD EPYC), summing to 56 s.", "PBEsol+U DFPT permittivity and Born charges with their ground state (18 atoms, 75 k-points, further k-points of its own for the field's response, spin-polarised): 6.2 min on 16 vCPUs (Intel Xeon).", "phonopy, phonon spectrum and thermal properties from given force constants (18 atoms): 12 s on 4 vCPUs (AMD EPYC).", "phonopy, phonon density of states from given force constants (18 atoms): 7 s on 4 vCPUs (AMD EPYC).", "phonopy, phonon dispersion from given force constants (18 atoms): 1 s on 4 vCPUs (Intel Xeon).", "Together these used 56 vCPU-hours."]}}